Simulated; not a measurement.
{"film": "amorphous In–Ga–Zn oxide (In:Ga:Zn = 2:1:3)", "defect": "an added H₂ molecule", "series": "H₂ molecules in amorphous In–Ga–Zn oxide (In:Ga:Zn = 2:1:3), from site to site", "method": "Plane-wave PAW DFT in our DFT code, at the one k-point (¼, ¼, ¼) and at the film's own fixed lattice. r²SCAN found the structures, with the middle of a smooth cutoff at 330 eV in the searches and then at 540 eV. HSE06, DD-PBE0 and HISS are single points at those structures, at 510 eV. DD-PBE0 has 1/ε∞ = 0.26 of exact exchange, by the film's calculated ε∞, and HISS is a double range-separated hybrid. An even number of electrons was relaxed without spin, and then tested for a lower magnetic state in r²SCAN, but in the hybrids only at saddles with a narrow gap. \"HSE06, relaxed\" is no single point, but has each structure converged again in HSE06. At each charge DFT relaxed starting structures about the site, and for a full shell that stayed there a learned potential proposed more. The lowest form at the site was taken, which needn't be the lowest in the cell. Where hops were searched, it then settled, step by step, into any lower minimum that it reaches with its electrons kept, either over less than 0.2 eV or, if that minimum is no hop away, by a way no higher than its lowest hop. Values are for the settled form unless they say otherwise. Only intact H₂ was searched, and a split pair may lie lower. Its turning is treated as a harmonic vibration, which is crude in a wide void. A formation energy has the Fermi level at the conduction edge, counts O from ½O₂ and H from ½H₂ at rest, and has Kumagai and Oba's correction for a charge's images. A level (q/q′) is the Fermi level at which those charges tie. Levels are counted from the same method's conduction edge in the perfect cell, with its atoms at rest, so a negative one is in the gap and a positive one in the band. That edge is at Γ, from a 2×2×2 mesh. Electrons that spread over more than a quarter of the atoms are the band's, and give no value. Atoms' shares and charges, lengths and harmonic wavenumbers are r²SCAN's. A free energy adds the ideal gas and three modes for each atom that comes or goes, and no other change in the film's vibrations or edges. To see whether the glass itself had relaxed, each full shell's form was undone, with any missing O put back in the best of up to 25 holes. A form one hop away wasn't, and may include such a gain. It's the end of one of the lowest few hops, and others may end lower. In, Ga and Zn count as bonded to O within 2.65, 2.35 and 2.5 Å, and to H within 2.45, 2.2 and 2.25. A bond to O is broken or made if it passes that by 0.15 Å on both sides. Coordinates are in Å from the O, the vacant site, the H or the middle of two H.", "film's_making": "The film is modelled by 7 cubic, periodic and stoichiometric cells of 162 atoms, with no surface and no hydrogen of their own. A learned potential cooled each from a melt, at 10 K/ps from 1,900 to 700 K, at no pressure. 3 more of this film's cells were dropped for beginning to crystallise. r²SCAN relaxed the cells to zero pressure, though a cube keeps a shear stress of about 1 GPa, and aged them: it put a vacancy (neutral, and +2) or a proton at each O, or a hydride beside each metal atom, relaxed, undid that and relaxed again, and kept any form that was over 0.04 eV lower with no O–O or metal–metal bond. A wider search can still find lower ones. A sputtered or ALD film isn't made so, and its structure may differ.", "known_errors": "At 34 sites r²SCAN's search was repeated with twice the effort and another seed. Of their 60 forms, 49 kept their energy within 0.05 eV. Seven came out lower, by up to 0.4 eV (about 30% of r²SCAN's gap), and four higher, by up to 0.75. Forms in five compositions were relaxed again in cells eight times as large, in r²SCAN at the lower cutoff and with no new search. Some bare vacancies then gave their electrons to the band, and fell by 0.4 to 1.5 eV (30% of r²SCAN's gap or more), so the small cell can hold forms that a film wouldn't. They were all three neutral ones whose filled level lay within 0.3 eV of the conduction edge, three of 13 from there to 0.7, and seven of nine at +1 within 0.6, but none of 13 deeper forms. With electrons kept at the defect, 39 levels moved by 0.05 eV (root mean square; 4% of that gap), and 81 formation energies by 0.06, but 20 others, in which more than five atoms move over 0.5 Å, by 0.18 (15%). At the same structures, 16 r²SCAN levels differed in VASP by 0.04 eV, and 40 formation energies by 0.07 (root mean squares; 3 and 5% of the gap). From each method's conduction edge, 29 levels lay on average 0.57 eV higher in r²SCAN than in the RPA with G₀W₀'s edge, and 0.40 higher in HSE06 (19 and 14% of G₀W₀'s gap). DD-PBE0's and HISS's differed from the RPA's by 2 and 5% of it (root mean squares), though their gaps are 17% wider.", "lab_check": "We found no measured energy of H₂ in such a film, so that is unchecked. In crystalline ZnO, r²SCAN's harmonic H–H stretch was 1.4% under the one that measured lines imply.", "cell": {"atoms": "In24 Ga12 Zn36 O90", "side_Å": 12.63, "film's_density_g/cm³": 6.06}, "site": "cell 2, site 135, an O that was chosen beside its cell's widest void", "cell's_gap_eV": {"r²SCAN": 1.14, "HSE06": 2.24, "DD-PBE0": 3.03, "HISS": 3.15, "HSE06, relaxed": 2.3}, "charges": [{"charge": "0", "starting_structures": "33, of which 2 went to another place or bonding", "hydrogen_is": "H₂", "hydrogen": [{"nearest_O_Å": 2.512, "other_H_Å": 0.753, "Bader_charge_e": -0.06}, {"nearest_O_Å": 2.219, "other_H_Å": 0.753, "Bader_charge_e": 0.05}], "from_the_chosen_site_Å": 2.29, "film's_change": {"furthest_move": "In by 0.73 Å", "move_over_0.5_Å": "1 In", "bonds_broken": "1 In–O", "bonds_made": "1 In–O and 1 Ga–O"}, "atoms_within_3.5_Å_xyz": "H -0.30 -0.01 0.23; H 0.30 0.01 -0.23; Zn 0.80 1.63 1.34; O 1.61 -0.66 -1.89; O -1.99 -1.52 -0.84; In -1.45 -0.35 -2.39; O 1.13 0.04 2.64; O -0.97 1.63 -2.21; O 2.43 1.58 0.35; O -0.92 2.41 1.46; O 0.69 -2.95 0.80; In -1.33 -2.72 0.86; Zn 2.88 0.61 -1.17; Zn -2.56 1.57 1.42; In 2.06 -2.48 -0.89; O -1.41 -1.56 2.78", "H's_wavenumbers_cm⁻¹": [4202, 586, 530, 434, 337, 284], "formation_energy_eV": {"r²SCAN": 0.19, "HSE06": 0.29, "DD-PBE0": 0.28, "HISS": 0.23, "HSE06, relaxed": 0.3}, "a_lower_form_one_hop_away": {"hop": "from H₂ to one H on metal and a hydroxyl", "barrier_in_r²SCAN_eV": 0.32, "formation_energy_eV": {"r²SCAN": 0.1, "HSE06": 0.11, "DD-PBE0": 0.09, "HISS": -0.04, "HSE06, relaxed": 0.11}}, "to_add_for_a_free_energy_eV": {"for its H, against 0.05 bar of H₂": {"100 °C": 0.6, "250 °C": 0.8, "400 °C": 1.01}}}], "note_on_the_runs": "A run of rough relaxations has up to four, with the time of all and the steps of the longest.", "run_times": ["rough r²SCAN relaxations of a search, in our DFT code, 11 runs (162 to 164 atoms): 32 to 474 s each on 8 vCPUs (AMD EPYC, Intel Xeon).", "relaxations with a learned potential, and not DFT (164 atoms): 8 s on one shared H100.", "r²SCAN relaxation and single point, in our DFT code, 2 runs (162 to 164 atoms): 149 to 212 s each on 8 vCPUs (AMD EPYC).", "single points in HSE06, DD-PBE0, HISS, with the search for lower states, in our DFT code (164 atoms): 40 s on one H100.", "HSE06 relaxation and single point, in our DFT code (164 atoms): 28 s on one H100.", "r²SCAN force constants by finite differences, in our DFT code (164 atoms): 362 s on 8 vCPUs (AMD EPYC).", "the molecule H₂ in each method, in our DFT code (2 atoms): 46 s on one H200.", "single points in HSE06, DD-PBE0, HISS, with the search for lower states, in our DFT code (162 atoms): 574 s on 16 vCPUs (AMD EPYC).", "HSE06 relaxation and single point, in our DFT code (162 atoms): 355 s on 16 vCPUs (AMD EPYC).", "single points in r²SCAN, HSE06, DD-PBE0, HISS, with the search for lower states, in our DFT code (162 atoms): 3,157 s on 32 vCPUs (Intel Xeon).", "single points in HSE06, with the search for lower states, in our DFT code (162 atoms): 38 s on one H100."]}